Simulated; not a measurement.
{"step": "SiH3CH3* → CH3* + SiH3*", "covered_by": "I*, 8 in the cell, or 5.9 a nm²", "face": "C54-TiSi₂(111)", "about": "Part of a network of reactions for the thermal atomic layer deposition of TiSi2 on itself. The slab was cut from the crystal at rev-vdW-DF2's lattice (a = 4.805, b = 8.267, c = 8.541 Å), and is 6.9 Å thick, with its lowest 42% of atoms held and Si outermost. In rev-vdW-DF2 it had the lowest surface energy of 26 endings of 9 low-index faces that aren't polar, each in its smallest cell, at chemical potentials midway between those of the film's equilibria with its two neighbouring solids. In rev-vdW-DF2's tests of this slab with Cl, CO and an adatom, a finer k-mesh than the energies' moved an energy of adsorption by up to 0.01 eV (1.1%), a wider cell (where the site was the same) by 0.006 eV (0.5%), and more held layers by 0.04 eV (3.5%), where the percentages are of those energies' mean size. The film is taken to be this form of the crystal, though it may grow in another, or be amorphous.", "method": "Plane-wave PAW DFT in our DFT code. rev-vdW-DF2 made the structures and vibrations, from starts that learned potentials proposed, and r²SCAN+rVV10, optB88-vdW and RPBE are single points on those structures. optB88-vdW is close kin to rev-vdW-DF2, so their agreement shows little. RPBE has no dispersion, so it binds large fragments too weakly, to the slab and to each other. A star marks what is adsorbed. Energies are electronic, with no zero-point energy unless they say so. PET-MAD ran with D3 dispersion. The slab is Ti24Si48, with its lowest 30 atoms held, in a cell of 1.36 nm² by 25 Å, with a dipole correction. Its k-mesh is 2×2 shifted for structures and 3×3 for energies, which are extrapolated from a Gaussian smearing of 0.2 eV. Each energy had a search for lower electronic states. rev-vdW-DF2's also tested for a magnet, and the other methods have spin only where it found one. In a bond or a structure the slab's atoms are marked (s) and the layer's (l), and z is from the slab's highest atom under the layer alone. Atoms count as bonded within 1.22 times the sum of their covalent radii plus 0.1 Å, and hollows of different stacking aren't told apart. Wavenumbers are with the slab held still, so by the reduced mass the stretch of a bond to one of its atoms is too low, by up to about half where that atom is much the lighter. The layer is held still too, so the stretch of a heavy atom's bond to one of its light atoms can be several times too low. The layer's copies are spectators, and whatever the equation names is added to them. Every structure has that same count, which stay whole on the slab but are arranged anew, and its energy is taken against the layer alone, as its own search arranged it, which needn't be the lowest way. What is added can squeeze the spectators into the rest of a small cell, which can cost more than on a wide face at this coverage. Only a metal atom that is added, bare or in a complex, may bond to spectators, and not if one of its ligands is their like. Any other bond to one counts as another species, and so as another step. Whether such a layer would form, or last at a process's temperature, isn't tested here. Each reactant and product is at its lowest found, in a cell of its own with the whole layer. But SiH3CH3* was sought by landing the free molecule, so a lower form may lie behind a barrier. A path may pass through such a form, and the values still count from the given one.", "the_layer_alone_in_rev-vdW-DF2": {"copies_by_their_bonds": {"I to 1 Si and 1 Ti": 6, "I to 1 Si": 2}}, "search": "The learned potential PET-MAD began 18 scans and 40 guesses with the bonds half made, tried tops in 96 further arrangements of the spectators, and refined the lowest. DFT tried 2 of its lowest paths, and a lower one may exist. Moves between sites, of the spectators too, are taken to be faster than the step.", "known_errors": ["Against 15 barriers of small molecules on Ru, Rh, Ir and NiAl, derived from measurements (three are those of functionals that match molecular beams, one of them RPBE), the mean absolute error was 0.41 eV (46% of the mean size) in rev-vdW-DF2, 0.50 (55%) in r²SCAN+rVV10, 0.35 (39%) in optB88-vdW and 0.16 (18%) in RPBE. On average rev-vdW-DF2 put the 7 from the gas 0.56 eV (77%) too low, the 5 splittings on the surface 0.29 eV (31%) too low and the 3 recombinations 0.28 eV (22%) too high. In rev-vdW-DF2, 29 differences between them of over 0.2 eV (0.87 on average) were 58% off, and 86% had the right sign. So rev-vdW-DF2 missed our pass mark (0.2 eV and 25%, with differences under 50% off and 85% right in sign). RPBE met it. Trends between faces are barely tested. No measured case had a halogen, a precursor or a large ligand, or was on Mo or a silicide.", "That check is of clean faces. Among spectators only two values were checked, water's binding among O on Ru and CO's barrier to burning among O on Rh (with 0.44 of a layer, against the measured 0.5), and the mean absolute error was 0.18 eV (20% of the mean size) in rev-vdW-DF2, 0.33 (37%) in r²SCAN+rVV10, 0.18 (21%) in optB88-vdW and 0.27 (30%) in RPBE. These are too few for a pass.", "A lower arrangement may exist. A fragment that is no step's reactant has seldom had such a start.", "Of 161 random states and tops on covered faces, a search twice as long from another seed found one lower by over 0.1 eV for 29 (18%), by 1.12 eV at most, and only a higher one for 25. It found one for 1 of the 2 that had none.", "In 14 random cases with no spin in the narrower cells, VASP's r²SCAN+rVV10 gave the saddles' heights over their two ends within 0.008 eV of this program's on average (1.0% of their mean size), and 0.04 eV at worst."], "outcome": "The top is a saddle that was converged on DFT's forces, with a negative curvature along its mode. DFT relaxations from its two sides gave the structures before and after it. Those could stop at 0.05 eV/Å, so either may be a shelf and no true minimum. It's the highest point of a path of several stages, not all of which DFT followed.", "top_above_the_reactants_eV": {"covered": {"rev-vdW-DF2": 1.59, "r²SCAN+rVV10": 1.65, "optB88-vdW": 1.82, "RPBE": 2.31, "range": "0.72 eV, 39% of their mean size (0.23 eV without RPBE)"}, "clean": {"rev-vdW-DF2": 0.81, "r²SCAN+rVV10": 0.81, "optB88-vdW": 0.89, "RPBE": 0.86}}, "top_above_the_free_molecule_eV": {"covered": {"rev-vdW-DF2": 1.25, "r²SCAN+rVV10": 1.37, "optB88-vdW": 1.38, "RPBE": 2.65, "range": "1.40 eV, 84% of their mean size (0.13 eV without RPBE)", "signs": "agree"}, "clean": {"rev-vdW-DF2": 0.38, "r²SCAN+rVV10": 0.36, "optB88-vdW": 0.47, "RPBE": 1.05}}, "top_above_the_products_eV": {"covered": {"rev-vdW-DF2": 1.48, "r²SCAN+rVV10": 1.48, "optB88-vdW": 1.53, "RPBE": 1.56, "range": "0.08 eV, 5% of their mean size (0.05 eV without RPBE)"}, "clean": {"rev-vdW-DF2": 0.74, "r²SCAN+rVV10": 0.78, "optB88-vdW": 0.76, "RPBE": 0.7}}, "reaction_energy_eV": {"covered": {"rev-vdW-DF2": 0.11, "r²SCAN+rVV10": 0.17, "optB88-vdW": 0.29, "RPBE": 0.74, "range": "0.63 eV, 192% of their mean size (0.18 eV without RPBE)", "signs": "agree"}, "clean": {"rev-vdW-DF2": 0.06, "r²SCAN+rVV10": 0.03, "optB88-vdW": 0.14, "RPBE": 0.16}}, "rise_of_the_top_from_the_clean_face_eV": {"rev-vdW-DF2": 0.87, "r²SCAN+rVV10": 1.01, "optB88-vdW": 0.91, "RPBE": 1.6, "range": "0.73 eV, 67% of their mean size (0.14 eV without RPBE)", "signs": "agree"}, "rates": {"about": "By transition-state theory, at kT/h over the highest in free energy of the top and the two sides, with no tunnelling, diffusion or count of equivalent paths. Where two fragments meet, a constant is per site, and is to be multiplied by both coverages. The adsorbate's atoms vibrate harmonically on a rigid slab, with imaginary modes and those under 50 cm⁻¹ raised to that, which understates the entropy of what is loosely bound. They leave out the layer's own vibrations and the entropy of its arrangements.", "°C": [200, 300, 400], "forward": {"rev-vdW-DF2_zero_point_change_to_the_top_eV": -0.05, "rev-vdW-DF2_prefactor_over_the_top_at_300_°C_per_s": "9.0e+09", "log10_rate_constant_per_s": {"rev-vdW-DF2": [-6.3, -3.5, -1.6], "r²SCAN+rVV10": [-7.1, -4.1, -2.1], "optB88-vdW": [-8.9, -5.7, -3.4], "RPBE": [-14.0, -9.9, -7.0], "range": [7.7, 6.4, 5.4], "range_without_RPBE": [2.6, 2.2, 1.8]}}, "backward": {"rev-vdW-DF2_zero_point_change_to_the_top_eV": -0.02, "rev-vdW-DF2_prefactor_over_the_top_at_300_°C_per_s": "1.9e+12", "log10_rate_constant_per_s": {"rev-vdW-DF2": [-3.3, -0.6, 1.3], "r²SCAN+rVV10": [-3.3, -0.6, 1.3], "optB88-vdW": [-3.8, -1.0, 1.0], "RPBE": [-4.2, -1.3, 0.7], "range": [0.9, 0.7, 0.6], "range_without_RPBE": [0.5, 0.4, 0.3]}}, "from_the_gas": {"about": "Of an ideal gas that is trapped at every collision, and then either leaves or takes this step, on 15 sites a nm². It assumes a free way to where the path begins, which may be a ready hole in the layer, so the real chance may be orders of magnitude lower.", "collisions_per_site_and_s_at_10_Pa": [12000.0, 11000.0, 10000.0], "log10_chance_per_collision_if_the_way_in_is_free": {"rev-vdW-DF2": [-18.1, -15.8, -14.1], "r²SCAN+rVV10": [-19.4, -16.8, -15.0], "optB88-vdW": [-19.5, -16.9, -15.1], "RPBE": [-33.1, -28.1, -24.6], "range": [15.0, 12.3, 10.5], "range_without_RPBE": [1.4, 1.1, 1.0]}}}, "in_rev-vdW-DF2": {"apart": {"SiH3CH3*": "it lies clear of the slab", "CH3*": "C to 1 Si", "SiH3*": "Si to 1 Si and 2 Ti; H to 1 Ti (×2)"}, "along_the_path": {"before": {"eV_against_the_top_on_the_structures_mesh": -0.51, "parting_C1–Si5_Å": 1.9, "bonded": "Si to 2 Si and 2 Ti; H to 1 Ti (×2)"}, "top": {"eV_against_the_top_on_the_structures_mesh": 0.0, "parting_C1–Si5_Å": 2.19, "bonded": "C to 1 Si; Si to 2 Si and 2 Ti; H to 1 Ti (×2)"}, "after": {"eV_against_the_top_on_the_structures_mesh": -0.76, "parting_C1–Si5_Å": 3.06, "bonded": "C to 1 Si; Si to 2 Si and 2 Ti; H to 1 Ti (×2)"}}, "at_the_top": {"bonds_to_the_slab_Å": {"C1–Si(s)": [2.11], "Si5–Si(s)": [2.4, 2.65], "Si5–Ti(s)": [2.47, 2.79], "H6–Ti(s)": [1.81], "H7–Ti(s)": [1.93]}, "own_bonds_Å": {"C1–H2": 1.1, "C1–H3": 1.1, "C1–H4": 1.11, "C1–Si5": 2.19, "Si5–H6": 1.68, "Si5–H7": 1.64, "Si5–H8": 1.49}, "bader_charge_e": -0.66, "bader_charges_e": {"C1": -0.8, "H2": 0.07, "H3": 0.07, "H4": 0.08, "Si5": 1.66, "H6": -0.54, "H7": -0.6, "H8": -0.59}, "work_function_eV": {"the_layer_alone": 4.99, "with_it": 5.02}, "wavenumbers_cm-1": "167i 179 187 225 237 320 378 550 601 623 670 711 758 1145 1168 1201 1341 1353 1383 1469 2155 2817 2926 3049", "to_the_nearest_spectators_Å": ["H8–I(l) 2.82", "H6–I(l) 2.94", "H3–I(l) 2.95"], "structure_Å": "C1 0.00 0.00 1.74; H2 0.70 0.59 2.36; H3 -1.00 -0.04 2.18; H4 0.46 -1.01 1.80; Si5 0.08 1.80 0.50; H6 1.75 1.55 0.43; H7 -1.46 2.03 0.01; H8 0.03 2.70 1.68; Si(s) 0.08 -0.46 -0.32; Ti(s) -1.30 2.13 -1.90; Ti(s) 1.65 1.44 -1.37; Si(s) 0.58 3.82 -1.13; I(l) 2.02 4.57 2.39; I(l) 3.86 0.32 2.07; I(l) -3.75 0.80 1.52"}}, "notes": ["SiH3CH3* is bound differently on the clean face (Si to 1 Ti; H to 1 Ti), so the two faces' values are of unlike states.", "In RPBE the reactant lies above the free molecule at this structure, so barriers and rates from that state mean little there."], "notes_on_the_results": {"doubts": ["SiH3*, with the layer, moves an atom of the slab by about 1.38 Å, so it doesn't simply lie on the face as that was cut."]}, "run_times": ["a search for a fragment's layers with the learned potential PET-MAD (90 atoms): 1,979 s on 16 vCPUs (AMD EPYC).", "anneals by molecular dynamics, and relaxations with a learned potential, and not DFT (80 atoms): 102 s on one shared H100.", "relaxations with a learned potential, and not DFT (80 atoms): 1 s on one shared H100.", "rev-vdW-DF2 relaxation of a slab in our DFT code, 5 runs (80 atoms): 59 to 113 s each on 16 vCPUs (AMD EPYC).", "rev-vdW-DF2 single point on a slab in our DFT code, with a search for lower electronic states, 4 runs (80 to 88 atoms): 37 to 409 s each on 16 vCPUs (AMD EPYC, Intel Xeon).", "a search for a fragment's poses with the learned potential PET-MAD (80 atoms): 201 s on 16 vCPUs (AMD EPYC).", "a search for a step's saddles with the learned potential PET-MAD, 2 runs (80 to 88 atoms): 1,254 to 1,406 s each on 16 vCPUs (AMD EPYC, Intel Xeon).", "a search for a fragment's poses among spectators with the learned potential PET-MAD (88 atoms): 481 s on 16 vCPUs (AMD EPYC).", "rev-vdW-DF2 search for a saddle and its ends in our DFT code, with the learned potential PET-MAD choosing the steps (88 atoms): 661 s on 16 vCPUs (AMD EPYC).", "r²SCAN+rVV10 single point on a slab in our DFT code, with a search for lower electronic states, 2 runs (80 to 88 atoms): 123 to 146 s each on 16 vCPUs (AMD EPYC).", "optB88-vdW single point on a slab in our DFT code, with a search for lower electronic states, 2 runs (80 to 88 atoms): 45 to 69 s each on 16 vCPUs (AMD EPYC).", "RPBE single point on a slab in our DFT code, with a search for lower electronic states, 2 runs (80 to 88 atoms): 40 to 69 s each on 16 vCPUs (Intel Xeon).", "rev-vdW-DF2 force constants of an adsorbate by finite differences in our DFT code, 2 runs (88 atoms): 313 to 348 s each on 16 vCPUs (AMD EPYC)."]}